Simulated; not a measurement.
{"formula": "In2AlF9", "space_group": "P321", "property": "electronic permittivity and Born charges", "method": {"name": "HSE06 perturbation theory, with the ions held, on the structure from r²SCAN", "program": "dft", "known_error": "In our tests of HSE06 on 19 crystals without moments, the electronic permittivity was typically 2% from the measured one, and at worst 35% too low."}, "notes": ["The indices and the reflectance, at normal incidence, hold well below the gap and above the vibrations, and the polarisability is by Clausius and Mossotti's relation. A single permittivity is a mean over directions, and the single index and the reflectance follow from the mean electronic permittivity. The principal indices are listed lowest first, and the birefringence is their spread.", "Tensors have x along a and y in the plane of a and b, and a Born tensor is that of the atom at its site's listed position, with a row for each direction of the field. An element's sites are numbered in the structure's order.", "The structure's stability wasn't tested in HSE06.", "The remaining notes are on the crystal's structure and ground state.", "The gap of a halide in r²SCAN is typically 25 to 35% too narrow, by our tests."], "values": {"electronic_permittivity": 1.93, "refractive_index": 1.39, "principal_refractive_indices": [1.386, 1.386, 1.391], "birefringence": 0.004, "reflectance_below_the_gap": 0.026, "electronic_polarisability_Å3_per_formula_unit": 10.4, "electronic_permittivity_tensor": [[1.92, 0, 0], [0, 1.92, 0], [0, 0, 1.93]], "born_charges_e": [{"site": "In", "mean": 3.24, "tensor": [[3.22, -0.06, 0], [0.06, 3.22, 0], [0, 0, 3.27]]}, {"site": "Al", "mean": 3.21, "tensor": [[3.19, 0, 0], [0, 3.19, 0], [0, 0, 3.25]]}, {"site": "F1", "mean": -1.08, "tensor": [[-0.68, 0, 0], [0, -1.48, -0.66], [0, -0.52, -1.09]]}, {"site": "F2", "mean": -1.08, "tensor": [[-0.7, -0.01, -0.01], [0.01, -1.44, -0.51], [0, -0.56, -1.09]]}]}, "structure": {"cell": {"a": 5.542, "c": 6.933}, "sites": [["In", "2d", "1/3", "2/3", 0.3164], ["Al", "1a", 0, 0, 0], ["F", "3f", 0.5434, 0, 0.5], ["F", "6g", 0.1501, 0.3089, 0.1491]], "relaxed_in": "r²SCAN", "starting_structure": "a calculated one, made by putting other elements into a structure from the Materials Project or the Crystallography Open Database and relaxing it with the learned potential PET-OMat"}, "ground_state": {"method": "r²SCAN", "program": "dft", "energy_above_hull_meV_per_atom": 27, "magnetic_order": "none"}, "run_times": {"this_property": ["HSE06 single point (12 atoms, 18 k-points): 11 s on 16 vCPUs (AMD EPYC).", "HSE06 DFPT permittivity and Born charges with their ground state (12 atoms, 18 k-points, further k-points of its own for the field's response): 27 s on 16 vCPUs (AMD EPYC).", "Together these used 10 vCPU-minutes."]}}